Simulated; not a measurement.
{"formula": "Ba4Nb2O9", "space_group": "P6_3/m", "property": "point defect", "of": {"defect": "La on Ba's site", "site": ["Ba", "2b", 0, 0, 0]}, "method": {"name": "r²SCAN supercell at one k-point, searched from several starting structures in PBEsol, relaxed in VASP, given its energies by single points in our DFT code, corrected for its size, and set against HSE06's band edges", "program": "VASP 6.6.1 for the supercells' structures, with our DFT code for their energies, our DFT code for the band edges and the permittivity, our DFT code for the search for higher spins, and pydefect 0.10.1 for the correction", "known_error": "Twenty donors' levels were 0.15 eV from measured ones on average, but the seven deeper than 0.1 eV were 0.4 off and the worst 1.4; formation energies were 0.5 eV off for Schottky and Frenkel pairs, nearly all in halides, and a like calculation of neutral oxygen vacancies was 0.8 eV off. All those tests but the oxygen vacancies' had VASP's energies for the supercells, and not our DFT code's. For those energies the cells weren't relaxed again in our DFT code, which would usually change the energies only slightly. A capture's relaxation and emission peak are more sensitive to that."}, "notes": ["Where La has a partly filled d or f shell, its levels are less sure, since r²SCAN misplaces such a shell.", "This La has its usual valence at a charge of +1, so at −3 the last electrons may be trapped on the host's atoms beside it. Only the nearest neighbours are listed, so longer bonds may be left out. In such a compound of Nb, HSE06's gap may be too wide as well as too narrow, and the levels' depths err with it. The edges' error also passes into the formation energies of charged states, and of those with a shallow or localised carrier.", "The remaining notes are on the crystal's structure and ground state.", "In a wide-gap oxide of Ti, V, Nb, Ta, Mo or W, the gap in r²SCAN is typically 0 to 15% below the measured edge of absorption, by our tests."], "values": {"host_band_gap_eV": 5.16, "stable_charges": [1, 0, -3], "transition_levels": [{"charges": "+1/0", "above_valence_band_eV": 4.38, "below_conduction_band_eV": 0.77, "kind": "electron localised at the defect"}, {"charges": "0/-3", "above_valence_band_eV": null, "below_conduction_band_eV": null}], "formation_energy_with_fermi_level_at_valence_band_top_eV": {"+1": -3.29, "0": 1.09, "-1": 5.79, "-2": 10.29, "-3": null}, "formation_energy_with_fermi_level_in_mid_gap_eV": -0.72, "growth_for_these_energies": {"favours_the_defect": "most", "chemical_potentials_from_elements_at_0_K_eV": {"La": -2.37, "Ba": -1.01}, "in_equilibrium_with": ["solid BaNbO₃ from the Materials Project", "solid Ba₂LaNbO₆ from the Materials Project"]}, "unpaired_electrons": {"+1": 0, "0": 1, "-3": null}}, "structure": {"cell": {"a": 6.089, "c": 16.547}, "sites": [["Ba", "2a", 0, 0, 0.25], ["Ba", "2b", 0, 0, 0], ["Ba", "4f", "1/3", "2/3", 0.1351], ["Nb", "4f", "1/3", "2/3", 0.6591], ["O", "6h", 0.4733, 0.0431, 0.25], ["O", "12i", 0.1101, 0.3553, 0.6088]], "relaxed_in": "r²SCAN", "starting_structure": "a calculated one from the Materials Project"}, "ground_state": {"method": "r²SCAN", "program": "our DFT code", "energy_above_hull_meV_per_atom": 0, "magnetic_order": "none"}, "notes_on_the_results": {"notes": ["Charges from +1 to −3 were calculated, in a supercell of 90 atoms whose images lie 10.5 Å apart. There, at one mean-value k-point, away from Γ, VASP relaxed 16 defect structures with PBEsol, and then, with r²SCAN, the best at each charge that the defect held. A relaxation stops, often at its first step in the second functional, once it is predicted to gain under 4 meV more in the first or 8 meV in the second, and that gain is counted. One that runs out of steps may have up to 50 meV left. The size correction (after Kumagai and Oba) uses a static permittivity of 13 to 21 by axis. Of three sites it is on the one that is lowest at a charge of +1, by 0.31 and 0.87 eV in PBEsol. Its other charges were started only there, and on another site its levels may differ.", "Aligned by the mean electrostatic potential, HSE06's valence-band top lies 0.73 eV below r²SCAN's, and its conduction-band bottom 0.36 eV above r²SCAN's, whose gap is 4.07 eV with the supercell's settings. Unless it is said below, a deep level stays put while those edges move, so its depth changes by that edge's shift.", "The formation energies and levels are from single points in our DFT code with r²SCAN, at the same k-point, on the structures that VASP relaxed: the perfect cell's and the defect's at charges of +1, 0, −1, −2 and −3, and also as the trapped electron distorts it. The elements' energies are our DFT code's too, as the chemical potentials are. The structures, the spins, the orbitals that decide which states count and the relaxation that follows a capture are VASP's. So are r²SCAN's own gap and band edges above, and the energy by which the perfect crystal traps a carrier, which therefore compares only roughly with the energies here.", "At the level (+1/0) the electron is localised on a pair of Nb that were 3.02 Å apart. Its energy is taken from the orbital that it fills, in the distorted cell with that orbital empty, since r²SCAN would spread it out, and moves with the conduction-band bottom from r²SCAN to HSE06. The level (0/−3) isn't settled, since if the localised electron comes out too deep, it comes out too near the conduction band.", "At a charge of +1, it has 6 O at 2.43 Å, where Ba had 6 O at 2.63 Å. At a charge of −3, it has 6 O at 2.32 to 2.56 Å, where Ba had 6 O at 2.63 Å. At a charge of 0 the defect has the localised electron. It is shared by two Nb, which close from 3.02 to 2.82 Å and hold 44% and 25% of its orbital.", "Where a closed shell's last filled and first empty orbitals lay close in energy and were at least partly localised, our DFT code relaxed it in r²SCAN both without spin and as a triplet. For the charge of −1, where they lay 0.46 eV apart, the triplet was then relaxed in VASP too, and there it lies 0.14 eV lower than the closed shell, and so takes its place. So the spin at −1 is unsure in r²SCAN. For the charge of −3, where they lay 0.77 eV apart, the triplet lies 0.10 eV higher than the closed shell. So the spin at −3 is unsure in r²SCAN. No state with opposed spins and no net moment was sought.", "By this method an electron also traps itself in the perfect crystal, by 0.71 eV, so no more than the rest of its depth binds it to the defect.", "O₂ is taken as no richer than at 1000 K and 1 bar, and all else is at 0 K. With the Fermi level less than 3.29 eV above the valence-band top, or near enough to the conduction-band bottom, its energy may be below zero, and if so it would form until it had pushed the Fermi level back.", "At one or more charges, the potentials at the distant atoms, on which the correction for the supercell's size is aligned, disagree among themselves. So that correction is unusually uncertain there, and the values that it's likeliest to spoil aren't given."]}, "run_times": {"this_property": ["Our DFT code, r²SCAN single point, 8 runs: from 15 s (30 atoms, 32 k-points) to 4.5 min (90 atoms, 1 k-point, spin-polarised, charged cell) on 4 vCPUs, summing to 15 min.", "Our DFT code, HSE06 single point with band energies (30 atoms, 18 k-points, bands at 1 k-point): 1.8 min on 16 vCPUs (AMD EPYC).", "Our DFT code, r²SCAN single point with band energies, 2 runs (30 atoms, 50 k-points): 17 s (bands at 4 k-points) and 76 s (bands at 13 k-points) on 4 vCPUs.", "Our DFT code, r²SCAN DFPT Γ-point phonons, permittivity and Born charges with their ground state (30 atoms, 32 k-points, further k-points of its own for the field's response): 1.8 min on 16 vCPUs (AMD EPYC).", "pydefect, finite-size charge corrections, 28 runs: 2 to 5 s each on 4 vCPUs, summing to 80 s.", "Our DFT code, r²SCAN relaxation of a supercell's atoms, to compare its spins, 4 runs (90 atoms, 1 k-point): from 2.3 min (4 steps) to 38 min (spin-polarised, 15 steps) on 4 vCPUs (Intel Xeon), summing to 72 min.", "Its runs, timed or not, include those on the perfect crystal, and any on an element, but not those behind its hull of competing phases."]}}